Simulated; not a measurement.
{"formula": "Na2TlHoI6", "space_group": "R3", "property": "band gap", "method": {"name": "HSE06, without phonons or spin–orbit coupling, but for the values that name the coupling", "program": "our DFT code", "known_error": "In our tests on ten halides of Tl or Pb, HSE06 without spin–orbit coupling missed the measured gap by 0.3 eV on average, either way."}, "notes": ["HSE06's band edges were sought on its k-mesh, at points where the ground state's bands lie at or near their edges, and where its own levels pointed to a narrower gap. So a place that symmetry doesn't fix is usually taken from those bands, and is only rough.", "Real 4f levels can lie within the gap, and absorb light below it.", "In our tests on five halides of Tl or Pb, HSE06's gap with the coupling was 0.4 to 1.0 eV narrower than the measured one.", "Coordinates of k are in the reciprocal axes of the conventional cell.", "The remaining notes are on the crystal's structure and ground state.", "Ho is calculated as trivalent, with its 4f electrons held in the core, so their moment and levels are left out. Its PAW file is pslibrary's, regenerated with an added f projector that was set by agreement with VASP.", "The ground state's values with spin–orbit coupling are our DFT code's without it, plus the changes that VASP finds in r²SCAN, since our DFT code can't add it with our PAW files that hold 4f electrons in the core."], "caution": "The crystal's structure or ground state is in some doubt; see the notes after the results.", "values": {"band_gap_eV": 3.83, "gap_type": "indirect", "valence_top_at": "near k = (0.25, −0.07, 0.16)", "conduction_bottom_at": "zone-boundary point k = (0.5, 0, 0.5)", "least_direct_gap_eV": 3.98, "least_direct_gap_at": "near k = (0.37, −0.05, 0.29)", "band_gap_with_spin_orbit_eV": 3.53, "least_direct_gap_with_spin_orbit_eV": 3.65}, "structure": {"cell": {"a": 7.926, "c": 21.973}, "sites": [["Na", "3a", 0, 0, 0], ["Na", "3a", 0, 0, 0.4858], ["Tl", "3a", 0, 0, 0.1832], ["Ho", "3a", 0, 0, 0.6708], ["I", "9b", 0.0012, 0.3186, 0.7455], ["I", "9b", 0.0159, 0.6302, 0.2528]], "relaxed_in": "r²SCAN+rVV10", "starting_structure": "a calculated one from the Alexandria database"}, "ground_state": {"method": "r²SCAN+rVV10", "program": "our DFT code", "energy_above_hull_meV_per_atom": 32, "band_gap_eV": 3.32, "band_gap_with_spin_orbit_eV": 3.02, "magnetic_order_without_4f_moments": "none"}, "notes_on_the_results": {"notes": ["At their nearest, the two edges' k-points lie 0.28 Å⁻¹ apart.", "The gap with spin–orbit coupling is HSE06's, less the 0.30 eV that the coupling takes from the gap in VASP's r²SCAN on this structure. That is only an estimate, and may be too wide, since VASP's band edges weren't searched for. The least direct gap with it is estimated in the same way. The coupling can't be added in our DFT code, since our PAW files with 4f electrons in the core are only scalar-relativistic.", "The remaining notes are on the crystal's structure and ground state.", "The ground state's band edges weren't searched for again with spin–orbit coupling, so its gap with that may be too wide."]}, "run_times": {"this_property": ["Our DFT code, HSE06 single point with band energies (10 atoms, 16 k-points, bands at 4 k-points): 61 s on 16 vCPUs (AMD EPYC)."]}}